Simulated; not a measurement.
{"formula": "Sc3ZrRu2", "space_group": "P4/mmm", "property": "electric field gradients and quadrupole couplings", "method": {"name": "r²SCAN", "program": "dft", "known_error": "In our tests on 74 crystals, 83 quadrupole couplings of various elements lay typically 10% from the measured ones, and within 25% four times in five, though small ones can be far off."}, "notes": ["The gradients are for atoms at rest. Vzz is the tensor's principal value of largest size. A coupling is the size of eQVzz/h, for the isotope's tabulated quadrupole moment Q (Stone, IAEA, INDC(NDS)-0833, 2021). A site's number counts its element's sites in the structure's order."], "caution": "Some of these results are doubtful; see the notes after them.", "structure": {"cell": {"a": 3.216, "c": 10.963}, "sites": [["Sc", "1a", 0, 0, 0], ["Sc", "2g", 0, 0, 0.283], ["Zr", "1d", 0.5, 0.5, 0.5], ["Ru", "2h", 0.5, 0.5, 0.1492]], "relaxed_in": "r²SCAN", "starting_structure": "a calculated one from the Alexandria database"}, "values": {"sites": {"Sc1": {"Vzz_1e21_V_per_m2": -0.26, "asymmetry": 0.0, "Vzz_axis": "along c (towards a neighbouring Sc)", "isotope": "45Sc", "quadrupole_coupling_size_MHz": 1.37, "highest_NQR_line_MHz": 0.293}, "Sc2": {"Vzz_1e21_V_per_m2": 0.66, "asymmetry": 0.0, "Vzz_axis": "along c", "isotope": "45Sc", "quadrupole_coupling_size_MHz": 3.51, "highest_NQR_line_MHz": 0.752}, "Zr": {"Vzz_1e21_V_per_m2": -1.16, "asymmetry": 0.0, "isotope": "91Zr", "quadrupole_coupling_size_MHz": 4.92, "highest_NQR_line_MHz": 1.48}, "Ru": {"Vzz_1e21_V_per_m2": 2.72, "asymmetry": 0.0, "isotope": "101Ru", "quadrupole_coupling_size_MHz": 30.3, "highest_NQR_line_MHz": 9.08}}}, "ground_state": {"method": "r²SCAN", "program": "dft", "energy_above_hull_meV_per_atom": 96, "magnetic_order": "none"}, "notes_on_the_results": {"notes": ["At Zr and Ru, a coarser mesh of k-points may change the gradient by up to a quarter, or by 0.04 × 10²¹ V/m² where it is small."]}, "run_times": {"this_property": ["r²SCAN single point with electric field gradients (6 atoms, 3,380 k-points): 10 s on 16 vCPUs (AMD EPYC).", "r²SCAN single point with electric field gradients (6 atoms, 1,568 k-points): 15 s on 4 vCPUs (AMD EPYC).", "Together these used 3.7 vCPU-minutes."]}}